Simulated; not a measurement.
{"formula": "SrCu(SeO3)2", "space_group": "C2/c", "property": "dielectric response", "method": {"name": "r²SCAN finite displacements for the vibrations and the Born charges, by forces and Berry phases, and HSE06 perturbation theory for the electronic permittivity, at 0 K, in its magnetic order and averaged over that order's domains", "program": "dft", "known_error": "In our tests of this method on magnetic insulators in which HSE06 gave a value, most of them with a U, the electronic permittivity was typically 5% from the measured one (12 crystals, whose mean errors reached 10%), and the static one typically 7% (15, many measured at room temperature, whose mean errors reached 21%)."}, "notes": ["Perturbation theory here doesn't take r²SCAN with spin, so the electronic permittivity is HSE06's, on the same structure.", "The indices and the reflectance, at normal incidence, hold well below the gap and above the vibrations, and the polarisability is by Clausius and Mossotti's relation. A single permittivity is a mean over directions, and the single index and the reflectance follow from the mean electronic permittivity. The principal indices are listed lowest first, and the birefringence is their spread.", "Tensors have x along a and y in the plane of a and b, and a Born tensor is that of the atom at its site's listed position, with a row for each direction of the field. An element's sites are numbered in the structure's order.", "The listed frequencies are harmonic, at Γ and transverse, with each degenerate set given once. Stability away from Γ wasn't calculated.", "The remaining notes are on the crystal's structure and ground state.", "r²SCAN can choose the wrong magnetic order, or give one to a crystal that really has none."], "caution": "The crystal's structure or ground state is in some doubt; see the notes after the results.", "values": {"static_permittivity": 6.96, "electronic_permittivity": 3.2, "ionic_permittivity": 3.76, "refractive_index": 1.79, "principal_refractive_indices": [1.665, 1.815, 1.881], "birefringence": 0.216, "reflectance_below_the_gap": 0.08, "electronic_polarisability_Å3_per_formula_unit": 15.5, "static_permittivity_tensor": [[6.08, 0, -0.81], [0, 8.62, 0], [-0.81, 0, 6.17]], "electronic_permittivity_tensor": [[2.98, 0, -0.26], [0, 3.54, 0], [-0.26, 0, 3.08]], "born_charges_e": [{"site": "Sr", "mean": 2.63, "tensor": [[2.41, 0, 0.04], [0, 2.41, 0], [-0.1, 0, 3.06]]}, {"site": "Cu", "mean": 1.83, "tensor": [[1.15, 0.04, -0.35], [0.36, 2.57, -0.25], [-0.06, 0.02, 1.77]]}, {"site": "Se", "mean": 2.72, "tensor": [[2.38, 0.01, -0.66], [0.46, 3.54, -0.07], [-1.02, 0.28, 2.25]]}, {"site": "O1", "mean": -1.7, "tensor": [[-1.68, 0.71, 0.08], [1.25, -2.22, -0.23], [0.55, -0.38, -1.22]]}, {"site": "O2", "mean": -1.66, "tensor": [[-1.13, -0.58, -0.01], [-0.96, -2.63, -0.07], [0.25, 0.35, -1.23]]}, {"site": "O3", "mean": -1.59, "tensor": [[-1.36, -0.02, 0.75], [-0.14, -1.18, -0.26], [0.3, -0.31, -2.22]]}], "infrared_active_frequencies_cm-1": [54, 65, 88, 99, 100, 129, 131, 166, 167, 169, 188, 193, 238, 251, 280, 285, 304, 317, 374, 380, 491, 492, 537, 558, 648, 652, 725, 750, 825, 855], "permittivity_that_each_adds": [0.06, 0.05, 0.0, 0.58, 0.1, 0.05, 0.34, 0.03, 0.59, 0.2, 0.02, 0.01, 0.04, 0.05, 0.29, 0.0, 0.18, 0.0, 0.04, 0.16, 0.0, 0.05, 0.12, 0.0, 0.06, 0.45, 0.2, 0.03, 0.06, 0.0], "other_optical_frequencies_cm-1": [41, 64, 85, 98, 117, 120, 123, 137, 169, 170, 188, 220, 244, 275, 284, 376, 377, 430, 433, 527, 527, 647, 647, 750, 752, 856, 858], "highest_polar_longitudinal_frequency_cm-1": 865}, "structure": {"cell": {"a": 8.007, "b": 5.135, "c": 14.915, "beta": 90.34}, "sites": [["Sr", "4e", 0, 0.0541, 0.25], ["Cu", "4a", 0, 0, 0], ["Se", "8f", 0.146, 0.4968, 0.4071], ["O", "8f", 0.0251, 0.293, 0.0823], ["O", "8f", 0.0495, 0.2058, 0.8957], ["O", "8f", 0.1971, 0.4381, 0.3006]], "relaxed_in": "r²SCAN", "starting_structure": "a measured one from the Crystallography Open Database"}, "ground_state": {"method": "r²SCAN", "program": "dft", "energy_above_hull_meV_per_atom": 0, "magnetic_order": "antiferromagnetic"}, "notes_on_the_results": {"notes": ["Of the 3.76 that the ions add to the mean permittivity, 0.59 comes from the vibration at 167 cm⁻¹ (kinetic energy 68% Sr, 12% Se and 12% O), 0.58 from that at 99 cm⁻¹ (54% Sr, 20% Cu and 19% O) and 0.45 from that at 652 cm⁻¹ (84% O and 16% Se). The polar vibrations' mean frequency, weighted by what each adds and taken over inverse squares, is 160 cm⁻¹. That leaves out those under 65 cm⁻¹, which together add only 0.06.", "The lowest optical vibration's kinetic energy is 38% Sr, 34% Se and 28% O, and the highest one's 85% O and 15% Se.", "The structure's symmetry forbids piezoelectricity.", "For comparison, the crystal was relaxed again and calculated wholly in PBEsol, with a U of 7 eV on Cu. Its volume there is 1.0% smaller. That gives a mean electronic permittivity of 3.79 and a static one of 7.95, with the lowest vibration at 39 cm⁻¹. That relaxation, and any run in PBEsol with phonons or Berry phases, count in this record's times, but not in its values.", "The remaining notes are on the crystal's structure and ground state.", "Without a U, the gap in r²SCAN of a compound with moments on an open d shell can be several times too narrow."]}, "run_times": {"this_property": ["r²SCAN finite-difference Γ-point phonons with their ground state (40 atoms, 24 k-points, spin-polarised): 2.7 h on 16 vCPUs (AMD EPYC).", "r²SCAN single point with Berry-phase polarisation, 61 runs (40 atoms, 48 k-points, spin-polarised): 4.7 to 14 min each on 16 vCPUs, summing to 8.2 h.", "HSE06 single point (40 atoms, 8 k-points, spin-polarised): 61 s on 16 vCPUs (AMD EPYC).", "HSE06 DFPT permittivity and Born charges with their ground state (40 atoms, 8 k-points, spin-polarised): 27 min on 32 vCPUs (AMD EPYC).", "PBEsol+U single point, 3 runs (40 atoms, spin-polarised): from 11 s (16 k-points) to 32 s (64 k-points) on 16 vCPUs (AMD EPYC), summing to 56 s.", "PBEsol+U search for the lowest filling of the orbitals (40 atoms, 6 k-points, spin-polarised, light settings): 31 s on 4 vCPUs (AMD EPYC).", "PBEsol+U relaxation (40 atoms, 16 k-points, spin-polarised, 6 steps): 24 s on 16 vCPUs (AMD EPYC).", "PBEsol+U single point with band energies, 2 runs (40 atoms, 64 k-points, spin-polarised): 44 s (bands at 52 k-points) and 62 s (bands at 66 k-points) on 16 vCPUs (AMD EPYC).", "PBEsol+U DFPT Γ-point phonons, permittivity and Born charges with their ground state (40 atoms, 30 k-points, 48-point k-mesh for the field's response in a reduced basis, spin-polarised): 2.6 h on 32 vCPUs (AMD EPYC).", "Together these used 272 vCPU-hours."]}}